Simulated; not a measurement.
{"subject": "A step of wet etching: the Si–H bond of SiH(SiH₃)₂–H, attacked in water by H₂O₂ with H₃O⁺, as an oxidant, with 3 further water molecules", "context": "The cluster is a free molecule that stands for one site of silicon, with no lattice to hold it. The etchant is met in acid peroxide baths. Clusters and etchants are crossed systematically, so this needn't be a workable etch, and one step's rate isn't a film's etch rate.", "cluster_smiles": "[SiH3][SiH:1]([SiH3])[H:2]", "etchant_smiles": "[OH:3][OH:4].[OH3+]", "numbered_atoms": "1 is the centre, 2 leaves it, and 3 or an atom like it attacks, and parts from 4. Protons on N, O, S and halogens are free to move, so the names are of the starting forms.", "total_charge": 1, "method": {"search": "A learned potential (OrbMol-v2), with a correction for the solvent that we fitted to DFT, searched at random for the complexes, intermediates and saddles, with protons passing directly or by way of the other molecules. It kept only paths on which the named etchant breaks the named bond, though a water may bind the centre too, and which leave the cluster's other bonds whole. So an attack by another of the molecules, on another bond or on a capping group may be faster. Most of that search ran on a quicker network that we taught to copy the potential, which then refined the lowest. A further search sought only a 1,2-shift, in which the oxidant's O binds one end of the bond, and the other end moves on to it as the oxidant splits. All structures are closed shells, so no path by way of radicals, or of the solid's own electrons and holes, was searched.", "structures_and_vibrations": "B3LYP-D4 in PySCF, in a C-PCM continuum of water with SMD's radii (but at least 2 Å for metals), then converged the lowest candidates, followed each saddle downhill to both its ends by relaxations in short steps, and gave the vibrations, by differences of its forces. Its basis is def2-SVP on H to F, and def2-TZVP on heavier atoms without the main groups' f functions, with diffuse functions on N, chalcogens and halogens. Every structure, vibration and energy here is from DFT or beyond. ", "energies": "Final energies are single points by PySCF, in the def2-TZVPD basis with density fitting, in SMD's continuum of water at 25 °C, with SMD18's radii for Br and I and at least 2 Å for each metal. Elements past Kr have def2's scalar-relativistic core potentials, and there is no other relativity, no spin–orbit coupling and no counterpoise correction. The second continuum is C-PCM, with 1.2 times the van der Waals radii (1.32 Å for H, and at least 2.4 Å for metals) and no surface tensions. The values in a vacuum are on the same structures. There most ions with two or more negative charges don't bind their last electrons, which only the basis holds in. CCSD(T) is a composite estimate of its basis limit in a vacuum, with ωB97M-V's solvation energy added: Hartree–Fock in quadruple zeta, MP2's correlation extrapolated from triple and quadruple zeta (both by PySCF), and Psi4's DLPNO-CCSD(T) less its local MP2 in triple zeta, with its normal cut-offs, but for a tight one on pairs and looser ones on triples. The bases are jun-cc-pV(n+d)Z for H, B to F and Al to Cl, cc-pwCVnZ for the d block, and aug-cc-pwCVnZ less its highest diffuse shell for the heavier p block, with core potentials from Cu on. The d block's outer cores and the heavier p block's d shells are correlated, and other cores are frozen. On 14 small reactions of ours, the local approximation was 0.014 eV (0.6% of their mean size) from canonical CCSD(T) on average, and at most 0.04 eV (3%), and bound every complex a little too weakly.", "charges_and_bond_orders": "Charges, Wiberg's bond orders (both in intrinsic atomic orbitals) and frontier levels are ωB97M-V's in SMD. Atoms are numbered by their lines in that point's own structure, and angles are in degrees.", "free_energies": "A free energy adds to each method's energy the zero-point and thermal terms of a rigid rotor and harmonic oscillator, with Grimme's free-rotor entropy for soft modes, at 1 mol/L. Each state is the lowest arrangement that was found for it, with no symmetry number or entropy of conformers, so values are for one bond. Changes of conformer and of hydrogen bonds, the moves of protons away from an intermediate's centre or within the reactants' and products' complexes, and a metal's uptake of water are all taken to be fast.", "barriers_and_rates": "The barrier is the largest rise in free energy along the path, from the separate reactants, their complex, or any intermediate that is reached before that rise's top. B3LYP-D4, with estimated thermal terms, judges which minima off the path are so reached. But where such a minimum seemed deep enough to raise the barrier, and its way in lay within about 30 kJ/mol of that top, ωB97M-V at 25 °C settles it for all methods. Every method's barrier is along the path that is lowest by ωB97M-V, which needn't be its own lowest. Rates are Eyring's, with no tunnelling or recrossing. The continuum is that of pure water at 25 °C at every temperature, which is a rough stand-in for a hot or concentrated bath, and its own entropy is counted in the energy. Bringing molecules together costs a gas's entropy here, so a barrier from the separate reactants probably grows too fast with temperature, by roughly 15 kJ/mol in 100 K, and these rates give no reliable activation energy."}, "known_errors": "These calculations missed their check against measurements, in every method. On 31 measured rates of molecules in water, ωB97M-V's barriers are 13 kJ/mol (17%) off on average, which is over a hundredfold in rate. It orders 49 of 53 clearly different pairs of molecules' rates rightly, but its differences are about as far off as the measured ones are large. Against 19 etch rates of Si, Ge and their compounds, each taken as one site's barrier, it's 27 kJ/mol (30%) off, and orders only 16 of 21 clear pairs rightly, so it doesn't predict selectivities. Its 22 activation energies are 30 kJ/mol (51%) too low on average. No molecule tested an oxidation, fluoride's attack on Si, or any bond of Si or Ge but Si–O, and nothing tested HfO₂, ZrO₂, a low-k film or any III–V compound but AlN. For Si–Si and Si–H bonds, ωB97M-V's barriers are 4 kJ/mol (5%) off on average against five etch rates of silicon, in baths with no oxidant. In our oxidations by peroxides, ωB97M-V is on average 14 kJ/mol (about 12% of the barrier) above CCSD(T) at 100 highest saddles whose O–O is over 1.7 Å, by up to 49, but on average level with it at 292 shorter ones. So a barrier with a long O–O is probably too high, and its choice between two mechanisms with unlike O–O lengths is unreliable. The products' complex is the lowest oxidised form that was found, which may lie further steps beyond the last saddle. In our own tests, three new searches in place of the one, with an earlier and less thorough way of following them up, moved 102 barriers by 4 kJ/mol (6%) on average, 13 of them by over 10, and by at most 26. Converging and vibrating the structures again in a triple-zeta basis on every atom moved 21 smaller cases' barriers by 1.2 kJ/mol (1.4%) on average, and by at most 4. The forces leave out the grid's response. Adding it, on a finer grid, moved 34 structures' free energies by 0.3 kJ/mol on average (0.4% of a typical barrier), and by at most 3.", "separate_reactants": {"about": "The zero of every level is the cluster alone at 1 mol/L, and the etchant together with its waters at 1 mol/L, each in the continuum. That leaves out the coming together of H₂O₂ and H₃O⁺ from a dilute bath, whose free energy is +17 kJ/mol by ωB97M-V at 1 mol/L, from three waters round each. The etchant's waters are arranged as in a further search, for forms with fewer hydrogen bonds, whose softer vibrations lower the free energy. ", "cluster": {"centre": "Si2", "centre's_charge": 0.2, "centre's_neighbours": [{"atoms": "Si2–H7", "group": "H, which leaves", "length_ang": 1.489, "bond_order": 0.96, "charge": -0.11}, {"atoms": "Si2–Si1", "group": "SiH₃", "length_ang": 2.347, "bond_order": 1.01, "charge": 0.4, "angle_from_the_leaving_atom": 110}, {"atoms": "Si2–Si3", "group": "SiH₃", "length_ang": 2.348, "bond_order": 1.01, "charge": 0.4, "angle_from_the_leaving_atom": 110}, {"atoms": "Si2–H8", "group": "H", "length_ang": 1.489, "bond_order": 0.96, "charge": -0.11, "angle_from_the_leaving_atom": 108}], "highest_filled_eV": -9.796, "lowest_empty_eV": 1.121}, "etchant_with_its_waters": {"molecules": "H₂O₂ + H₃O⁺ + 3 H₂O", "highest_filled_eV": -10.837, "imaginary_modes_counted_as_real_per_cm": ["13i"]}}, "mechanism": "oxidation in one step", "lowest_path_found": [{"point": "the reactants' complex", "molecules": "Si₃H₈ + H₂O₂ + H₃O⁺ + 3 H₂O", "free_energy_at_25_C_kJ_per_mol": {"ωB97M-V": 28.1, "PBE0-D3(BJ)": 23.2, "r²SCAN-D4": 27.2, "LC-ωPBE-D3(BJ)": 25.6, "CCSD(T)": 32.5, "ωB97M-V in C-PCM": 33.9}, "energy_without_thermal_terms_by_ωB97M-V_kJ_per_mol": -21.2, "centre": "Si2", "centre's_charge": 0.19, "centre's_neighbours": [{"atoms": "Si2–H4", "group": "H, which leaves", "length_ang": 1.489, "bond_order": 0.96, "charge": -0.11}, {"atoms": "Si2–Si1", "group": "SiH₃", "length_ang": 2.348, "bond_order": 1.01, "charge": 0.4, "angle_from_the_leaving_atom": 110}, {"atoms": "Si2–Si3", "group": "SiH₃", "length_ang": 2.347, "bond_order": 1.01, "charge": 0.41, "angle_from_the_leaving_atom": 110}, {"atoms": "Si2–H14", "group": "H", "length_ang": 1.485, "bond_order": 0.96, "charge": -0.12, "angle_from_the_leaving_atom": 108}], "imaginary_modes_counted_as_real_per_cm": ["10i"]}, {"point": "saddle 1", "what": "Between the two ends of its descents, Si2–O6 forms, H4–O6 forms, Si2–H4 breaks, O5–O6 breaks, H19 moves from O6 to O10 and H24 moves from O8 to O5.", "unstable_mode_per_cm": "802i", "that_mode_mostly_changes": ["H4–O6", "Si2–H4"], "free_energy_at_25_C_kJ_per_mol": {"ωB97M-V": 151.5, "PBE0-D3(BJ)": 124.6, "r²SCAN-D4": 91.3, "LC-ωPBE-D3(BJ)": 173.2, "CCSD(T)": 140.7, "ωB97M-V in C-PCM": 148.6}, "energy_without_thermal_terms_by_ωB97M-V_kJ_per_mol": 102.3, "centre": "Si2", "centre's_charge": 0.26, "centre's_neighbours": [{"atoms": "Si2–H4", "group": "H, which leaves", "length_ang": 1.579, "bond_order": 0.66, "charge": -0.02}, {"atoms": "Si2–Si1", "group": "SiH₃", "length_ang": 2.348, "bond_order": 1.0, "charge": 0.42, "angle_from_the_leaving_atom": 106}, {"atoms": "Si2–Si3", "group": "SiH₃", "length_ang": 2.349, "bond_order": 0.99, "charge": 0.43, "angle_from_the_leaving_atom": 105}, {"atoms": "Si2–O6", "group": "OH(O)", "length_ang": 2.901, "bond_order": 0.12, "charge": -0.39, "hydrogen_bonds_accepted": 0, "angle_from_the_leaving_atom": 14}, {"atoms": "Si2–H14", "group": "H", "length_ang": 1.488, "bond_order": 0.96, "charge": -0.09, "angle_from_the_leaving_atom": 103}], "other_changing_bonds": [{"atoms": "H4–O6", "length_ang": 1.415, "bond_order": 0.27}, {"atoms": "O5–O6", "length_ang": 1.735, "bond_order": 0.65}, {"atoms": "O5–H24", "length_ang": 1.033, "bond_order": 0.64}, {"atoms": "O8–H24", "length_ang": 1.525, "bond_order": 0.19}]}, {"point": "the products' complex", "molecules": "Si₃H₈O + H₃O⁺ + 4 H₂O", "free_energy_at_25_C_kJ_per_mol": {"ωB97M-V": -383.4, "PBE0-D3(BJ)": -385.3, "r²SCAN-D4": -386.6, "LC-ωPBE-D3(BJ)": -385.0, "CCSD(T)": -389.7, "ωB97M-V in C-PCM": -384.3}, "energy_without_thermal_terms_by_ωB97M-V_kJ_per_mol": -449.9, "centre": "Si2", "centre's_charge": 0.68, "centre's_neighbours": [{"atoms": "Si2–H4", "group": "H(O), which leaves", "length_ang": 2.299, "bond_order": 0, "charge": 0.39}, {"atoms": "Si2–Si1", "group": "SiH₃", "length_ang": 2.356, "bond_order": 0.96, "charge": 0.35}, {"atoms": "Si2–Si3", "group": "SiH₃", "length_ang": 2.354, "bond_order": 0.97, "charge": 0.35}, {"atoms": "Si2–O6", "group": "OH", "length_ang": 1.676, "bond_order": 0.74, "charge": -0.89, "hydrogen_bonds_accepted": 1}, {"atoms": "Si2–H14", "group": "H", "length_ang": 1.488, "bond_order": 0.92, "charge": -0.14}], "imaginary_modes_counted_as_real_per_cm": ["52i"]}], "barrier": {"at_25_C_kJ_per_mol": {"ωB97M-V": 151.5, "PBE0-D3(BJ)": 124.6, "r²SCAN-D4": 91.3, "LC-ωPBE-D3(BJ)": 173.2, "CCSD(T)": 140.7, "ωB97M-V in C-PCM": 148.6}, "range_over_the_methods_kJ_per_mol": 81.9, "that_range_as_percent_of_ωB97M-V's_barrier": 54, "by_ωB97M-V_it_runs": "from the separate reactants to saddle 1", "its_parts_by_ωB97M-V_kJ_per_mol": {"energy_in_a_vacuum": 25.5, "the_continuum": 76.7, "zero_point_energy": -2.9, "thermal_enthalpy": 0.0, "minus_T_times_entropy": 52.1}, "the_same_rise_by_the_structures'_B3LYP-D4_kJ_per_mol": 121.0}, "rates": [{"celsius": 25, "barrier_by_ωB97M-V_kJ_per_mol": 151.5, "log10_of_the_rate_per_second_with_1_mol_per_L_of_etchant_with_its_parts_together": {"ωB97M-V": -13.7, "PBE0-D3(BJ)": -9.0, "r²SCAN-D4": -3.2, "LC-ωPBE-D3(BJ)": -17.5, "CCSD(T)": -11.9, "ωB97M-V in C-PCM": -13.2}}, {"celsius": 80, "barrier_by_ωB97M-V_kJ_per_mol": 161.3, "log10_of_the_rate_per_second_with_1_mol_per_L_of_etchant_with_its_parts_together": {"ωB97M-V": -11.0, "PBE0-D3(BJ)": -7.0, "r²SCAN-D4": -2.1, "LC-ωPBE-D3(BJ)": -14.2, "CCSD(T)": -9.4, "ωB97M-V in C-PCM": -10.6}}], "net_reaction": {"about": "That bond's reaction with the neutral reagent, between separate molecules in the continuum with no explicit water, each at 1 mol/L but for water, which is pure. The path's own products may differ from these, as by taking up water. Against eight measured equilibria, ωB97M-V's net reactions are 28 kJ/mol (109%) too favourable for the four in which HF replaces a borate's OH, and 6 (47%) off on average for the rest.", "smiles": "OO + [SiH3][SiH2][SiH3] >> O + O[SiH]([SiH3])[SiH3]", "free_energy_at_25_C_kJ_per_mol": {"ωB97M-V": -398.8, "PBE0-D3(BJ)": -393.0, "r²SCAN-D4": -395.1, "LC-ωPBE-D3(BJ)": -399.4, "CCSD(T)": -409.6, "ωB97M-V in C-PCM": -396.2}, "energy_without_thermal_terms_by_ωB97M-V_kJ_per_mol": -415.7}, "other_saddles_or_held_points": {"about": "These are the structures' own B3LYP-D4 energies, with no thermal terms, above the reactants' complex. None is on the paths above.", "list": [{"between": ["the reactants' complex", "the products' complex"], "is_a_saddle": true, "energy_kJ_per_mol": 115.0, "changing_bonds_ang": ["Si–H 1.54", "Si–O 1.90", "H–O 1.83", "O–O 1.63", "O–H 1.03", "O–H 1.39", "O–H 1.08", "O–H 1.53"]}, {"between": ["the products' complex", "an adduct"], "is_a_saddle": true, "energy_kJ_per_mol": 133.4, "changing_bonds_ang": ["Si–H 1.54", "Si–O 1.88", "H–O 1.87", "O–O 1.61", "O–H 1.09", "O–H 1.07", "O–H 1.42", "O–H 1.36"]}]}, "starts_in_the_search": 10651, "doubts": ["Some of these results are doubtful; see the notes after them."], "series": ["Si–H, with H or SiH₃ on the centre, in which what changes is the number of SiH₃ groups on the centre", "MH–H with two M′H₃ groups, in which what changes is the elements M and M′", "SiH(SiH₃)₂–H with each etchant"], "structures_ang": {"the separate cluster": ["Si 0.111 -1.782 0.814", "Si -0.860 0.305 0.353", "Si 0.521 1.559 -1.073", "H 0.327 -2.533 -0.451", "H 1.427 -1.596 1.481", "H -0.759 -2.597 1.703", "H -2.189 0.105 -0.289", "H -1.071 1.049 1.626", "H -0.070 2.893 -1.359", "H 0.709 0.839 -2.360", "H 1.854 1.757 -0.445"], "the reactants' complex": ["Si -1.878 0.707 -1.728", "Si -0.796 1.938 -0.047", "Si -2.043 1.890 1.941", "H -0.613 3.345 -0.499", "O -0.247 -2.007 2.384", "O -1.102 -2.083 1.234", "O 0.186 -2.488 -1.174", "O 1.968 -0.527 1.671", "O 2.260 -1.075 -0.874", "O 2.187 0.946 -2.481", "H -0.973 0.481 -2.888", "H -2.318 -0.611 -1.204", "H -3.077 1.448 -2.202", "H 0.549 1.364 0.211", "H -1.334 2.579 3.052", "H -2.271 0.474 2.341", "H -3.368 2.534 1.747", "H 0.520 -1.461 2.071", "H -1.697 -1.316 1.339", "H 1.422 -1.669 -1.042", "H 0.391 -3.435 -1.229", "H -0.305 -2.370 -0.327", "H 2.720 -0.800 2.223", "H 1.832 0.416 1.868", "H 2.207 -0.788 0.092", "H 2.209 -0.252 -1.478", "H 2.219 1.802 -2.025", "H 1.352 0.960 -2.977"], "saddle 1": ["Si 1.515 2.299 0.810", "Si -0.371 1.736 2.090", "Si -2.409 2.671 1.389", "H -0.571 0.178 1.932", "O 0.164 -2.673 0.822", "O -0.208 -1.070 1.373", "O -1.750 -2.896 -0.898", "O 2.291 -2.092 -0.472", "O 1.508 -0.239 -2.360", "O -0.887 -0.298 -1.060", "H 1.915 3.695 1.124", "H 1.190 2.193 -0.633", "H 2.634 1.378 1.137", "H -0.125 1.889 3.549", "H -2.631 2.294 -0.031", "H -3.525 2.157 2.223", "H -2.337 4.150 1.505", "H -0.585 -2.862 0.147", "H -0.471 -0.726 0.450", "H -1.561 -3.461 -1.664", "H 2.073 -1.451 -1.192", "H -1.618 -1.971 -1.208", "H 2.708 -2.849 -0.912", "H 1.021 -2.479 0.279", "H 1.535 -0.510 -3.292", "H 1.967 0.616 -2.328", "H -1.405 0.513 -1.180", "H -0.066 -0.192 -1.601"], "the products' complex": ["Si -2.755 0.727 -1.266", "Si -0.553 1.015 -2.051", "Si 0.296 3.080 -1.303", "H 1.043 -0.065 -0.798", "O -0.783 -2.508 -0.618", "O 0.416 -0.256 -1.547", "O -0.087 -2.204 1.804", "O -0.331 0.394 2.182", "O 2.472 -2.164 1.696", "O 1.945 0.295 0.600", "H -3.601 1.865 -1.715", "H -3.363 -0.538 -1.758", "H -2.760 0.700 0.223", "H -0.563 0.993 -3.539", "H 1.730 3.239 -1.664", "H -0.482 4.180 -1.934", "H 0.165 3.195 0.173", "H -0.412 -3.312 -1.016", "H -0.322 -1.749 -1.059", "H -0.397 -2.371 0.825", "H 0.940 -2.286 1.790", "H -0.268 -1.231 1.998", "H -1.106 0.795 1.753", "H -0.354 0.704 3.102", "H 2.851 -2.793 1.062", "H 2.504 -1.283 1.249", "H 1.229 0.524 1.234", "H 2.547 1.055 0.578"]}, "notes_on_the_results": {"doubts": ["The structures' own method gives a barrier 30 kJ/mol lower, so ωB97M-V's own saddle may lie elsewhere."]}, "run_times": ["search by a learned potential (OrbMol-v2) plus a model of solvation, 2 runs (28 atoms): 495 to 736 s each on 32 vCPUs (AMD EPYC, Intel Xeon).", "convergence of saddles, with the descents to their ends, by B3LYP-D4 in C-PCM water, in PySCF, 3 runs (28 atoms): 719 to 1,039 s each on 8 vCPUs (AMD EPYC).", "relaxation of the lowest candidates by B3LYP-D4 in C-PCM water, in PySCF, 3 runs (28 atoms): 383 to 562 s each on 8 vCPUs (AMD EPYC).", "vibrations by B3LYP-D4 in C-PCM water, in PySCF, 5 runs (17 to 28 atoms): 222 to 1,150 s each on 16 vCPUs (AMD EPYC, Intel Xeon).", "def2-TZVPD single points in PySCF, in four functionals in SMD water, and in ωB97M-V also in C-PCM and a vacuum, 12 runs (3 to 28 atoms): 18 to 1,199 s each on 4 vCPUs (AMD EPYC, Intel Xeon).", "search by a learned potential (OrbMol-v2) plus a model of solvation, 4 runs (11 to 17 atoms): 17 to 549 s each on 16 vCPUs (AMD EPYC, Intel Xeon).", "relaxation of the lowest candidates by B3LYP-D4 in C-PCM water, in PySCF, 9 runs (3 to 17 atoms): 17 to 216 s each on 4 vCPUs (AMD EPYC).", "vibrations by B3LYP-D4 in C-PCM water, in PySCF, 4 runs (3 to 12 atoms): 7 to 205 s each on 4 vCPUs (AMD EPYC).", "search by a learned potential (OrbMol-v2) plus a model of solvation, 2 runs (3 to 4 atoms): 10 to 60 s each on 4 vCPUs (AMD EPYC)."]}